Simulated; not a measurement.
{"formula": "SrRhPd2Ga4", "space_group": "R-3m", "property": "plasma frequency and Fermi velocity", "method": {"name": "r²SCAN", "program": "The DFT code and BoltzTraP2 26.3.1", "known_error": "In our tests on 28 metals, its plasma frequencies missed the measured ones by 13% in the median and were mostly too high, most of all in the magnets Fe and FeSn, at 1.7 and 2.6 times the measured."}, "notes": ["BoltzTraP2 interpolated the bands from 169 irreducible k-points. The sums over the Fermi surface are at 300 K, without spin–orbit coupling. The plasma frequency is Drude's, unscreened. All electrons are taken to have one mean free path λ, which isn't calculated. Correlations that make electrons heavier are left out."], "values": {"plasma_frequency_eV": 4.73, "rms_fermi_velocity_1e5_m_per_s": 6.19, "resistivity_times_mean_free_path_1e-16_ohm_m2": 14.9, "lowest_plasma_frequency_eV": 2.58, "highest_plasma_frequency_eV": 5.5, "resistivity_times_mean_free_path_along_best_axis_1e-16_ohm_m2": 11.4, "resistivity_times_mean_free_path_along_worst_axis_1e-16_ohm_m2": 38.0}, "structure": {"cell": {"a": 4.244, "c": 28.303}, "sites": [["Sr", "3a", 0, 0, 0], ["Rh", "3b", 0, 0, 0.5], ["Pd", "6c", 0, 0, 0.2292], ["Ga", "6c", 0, 0, 0.1349], ["Ga", "6c", 0, 0, 0.4076]], "relaxed_in": "r²SCAN", "starting_structure": "a calculated one from the Alexandria database"}, "ground_state": {"method": "r²SCAN", "program": "dft", "energy_above_hull_meV_per_atom": 71, "magnetic_order": "none"}, "notes_on_the_results": {"notes": ["The plasma frequency is 5.50 eV in the ab plane and 2.58 along c, with a root mean square of 4.73. On their own k-mesh, these sums have 0.41 states per eV and atom at the Fermi level.", "The resistivity times λ is 11.4 × 10⁻¹⁶ Ω m² in the ab plane and 38.0 along c, with a harmonic mean of 14.9."]}, "run_times": {"this_property": ["r²SCAN single point with band energies (8 atoms, 392 k-points, bands at 66 k-points): 14 s on 4 vCPUs (AMD EPYC).", "r²SCAN single point with band energies, 2 runs (8 atoms, 392 k-points): 6 s (bands at 169 k-points) and 19 s (bands at 320 k-points) on 16 vCPUs (AMD EPYC).", "BoltzTraP2, band interpolation and Boltzmann transport, 2 runs (8 atoms, 5 bands): 6 s (169 irreducible k-points) and 7 s (66 irreducible k-points) on 4 vCPUs (AMD EPYC).", "Together these used 8.5 vCPU-minutes."]}}